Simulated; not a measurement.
{"series": "Core levels of the products of the adsorption of XeF2 on monoclinic ZrO₂(-111)", "what_changes": "how the surface is ended", "about": "These values are gathered from the members' own records, and the series may have further members that aren't given here. A pair of members is compared in the methods that have both. The methods disagree on it if two put it in opposite orders, each by more than any stated margin, and it's otherwise too close to tell if one is within that margin. Signs are counted likewise. A percentage is null where the mean size is within the margin. Agreement between methods doesn't show that they're right.", "quantities": [{"quantity": "Xe 3d5/2 binding energy from the clean face's vacuum level, in eV", "methods_and_checks": ["Plane-wave PAW DFT in VASP 6.6.1, as the difference of total energies with and without a core hole, corrected on a surface for the hole's periodic images. Each functional takes the same structure, which r²SCAN+rVV10 in our DFT code relaxed, mostly from a learned potential's proposal. Each element's binding energies are tied to one measured line, so the functionals' agreement on their size shows little, and it's their changes between members that test them. The runs have a frozen core, and on our test molecules r²SCAN's 2p shifts of Al, Si, P and S were on average 6 to 7% larger than all-electron PySCF's, by up to 0.6 eV, and some metals' were off by as large a share or more. A small shift whose initial- and final-state parts nearly cancel can be off by a larger one. A member with unlike atoms of an element gives the sort that its note names. Unless the quantity names an element, that atom can be of another element from one member to the next, as the one that binds comes first. Outside metals each face has its own zero, its vacuum level, so a change of binding energy between faces includes that of their potentials, and spectra wouldn't show it as it stands. Members can differ in their site and coverage, and their own records have the known errors."], "members": [{"member": "bare monoclinic ZrO₂(-111)", "note": "3d5/2 of Xe, bonded to Zr of the surface; its sort is unchecked against measurements", "r²SCAN": 675.72, "HSE06": 675.71, "PBEsol": 675.67}, {"member": "hydroxylated monoclinic ZrO₂(-111), with 4.5 bridging OH per nm²", "note": "3d5/2 of Xe (which has no bond to the surface); its sort is unchecked against measurements", "r²SCAN": 675.11, "HSE06": 675.07, "PBEsol": 675.12}], "agreement": {"margin": 0.1, "all methods": {"on_each_member's_sign": {"agree": 2, "disagree": 0}, "on_each_pair's_order": {"agree": 1, "disagree": 0}}, "HSE06 against r²SCAN": {"on_each_member's_sign": {"agree": 2, "disagree": 0}, "on_each_pair's_order": {"agree": 1, "disagree": 0}, "mean_difference": -0.025, "mean_absolute_difference_as_percent_of_the_mean_size": 0.0, "mean_absolute_difference_in_changes_between_members_as_percent_of_their_mean_size": 4.9}, "PBEsol against r²SCAN": {"on_each_member's_sign": {"agree": 2, "disagree": 0}, "on_each_pair's_order": {"agree": 1, "disagree": 0}, "mean_difference": -0.02, "mean_absolute_difference_as_percent_of_the_mean_size": 0.0, "mean_absolute_difference_in_changes_between_members_as_percent_of_their_mean_size": 9.8}}}, {"quantity": "shift from free XeF2's Xe bonded to 2 F, in eV", "methods_and_checks": ["Plane-wave PAW DFT in VASP 6.6.1, as the difference of total energies with and without a core hole, corrected on a surface for the hole's periodic images. Each functional takes the same structure, which r²SCAN+rVV10 in our DFT code relaxed, mostly from a learned potential's proposal. Each element's binding energies are tied to one measured line, so the functionals' agreement on their size shows little, and it's their changes between members that test them. The runs have a frozen core, and on our test molecules r²SCAN's 2p shifts of Al, Si, P and S were on average 6 to 7% larger than all-electron PySCF's, by up to 0.6 eV, and some metals' were off by as large a share or more. A small shift whose initial- and final-state parts nearly cancel can be off by a larger one. A member with unlike atoms of an element gives the sort that its note names. Unless the quantity names an element, that atom can be of another element from one member to the next, as the one that binds comes first. Outside metals each face has its own zero, its vacuum level, so a change of binding energy between faces includes that of their potentials, and spectra wouldn't show it as it stands. Members can differ in their site and coverage, and their own records have the known errors."], "members": [{"member": "bare monoclinic ZrO₂(-111)", "note": "3d5/2 of Xe, bonded to Zr of the surface; counted from free XeF2's Xe bonded to 2 F; its sort is unchecked against measurements", "r²SCAN": -3.9, "HSE06": -4.13, "PBEsol": -3.81}, {"member": "hydroxylated monoclinic ZrO₂(-111), with 4.5 bridging OH per nm²", "note": "3d5/2 of Xe (which has no bond to the surface); counted from free XeF2's Xe bonded to 2 F; its sort is unchecked against measurements", "r²SCAN": -4.5, "HSE06": -4.76, "PBEsol": -4.36}], "agreement": {"margin": 0.1, "all methods": {"on_each_member's_sign": {"agree": 2, "disagree": 0}, "on_each_pair's_order": {"agree": 1, "disagree": 0}}, "HSE06 against r²SCAN": {"on_each_member's_sign": {"agree": 2, "disagree": 0}, "on_each_pair's_order": {"agree": 1, "disagree": 0}, "mean_difference": -0.245, "mean_absolute_difference_as_percent_of_the_mean_size": 5.8, "mean_absolute_difference_in_changes_between_members_as_percent_of_their_mean_size": 5.0}, "PBEsol against r²SCAN": {"on_each_member's_sign": {"agree": 2, "disagree": 0}, "on_each_pair's_order": {"agree": 1, "disagree": 0}, "mean_difference": 0.115, "mean_absolute_difference_as_percent_of_the_mean_size": 2.7, "mean_absolute_difference_in_changes_between_members_as_percent_of_their_mean_size": 8.3}}}, {"quantity": "F 1s binding energy from the clean face's vacuum level, in eV", "methods_and_checks": ["Plane-wave PAW DFT in VASP 6.6.1, as the difference of total energies with and without a core hole, corrected on a surface for the hole's periodic images. Each functional takes the same structure, which r²SCAN+rVV10 in our DFT code relaxed, mostly from a learned potential's proposal. Each element's binding energies are tied to one measured line, so the functionals' agreement on their size shows little, and it's their changes between members that test them. The runs have a frozen core, and on our test molecules r²SCAN's 2p shifts of Al, Si, P and S were on average 6 to 7% larger than all-electron PySCF's, by up to 0.6 eV, and some metals' were off by as large a share or more. A small shift whose initial- and final-state parts nearly cancel can be off by a larger one. A member with unlike atoms of an element gives the sort that its note names. Unless the quantity names an element, that atom can be of another element from one member to the next, as the one that binds comes first. Outside metals each face has its own zero, its vacuum level, so a change of binding energy between faces includes that of their potentials, and spectra wouldn't show it as it stands. Members can differ in their site and coverage, and their own records have the known errors."], "members": [{"member": "bare monoclinic ZrO₂(-111)", "note": "1s of F, bonded to 2 Zr of the surface; its sort is unchecked against measurements", "r²SCAN": 689.9, "HSE06": 689.85, "PBEsol": 689.89}, {"member": "hydroxylated monoclinic ZrO₂(-111), with 4.5 bridging OH per nm²", "note": "1s of F, bonded to Zr of the surface; its sort is unchecked against measurements", "r²SCAN": 688.24, "HSE06": 688.15, "PBEsol": 688.32}], "agreement": {"margin": 0.1, "all methods": {"on_each_member's_sign": {"agree": 2, "disagree": 0}, "on_each_pair's_order": {"agree": 1, "disagree": 0}}, "HSE06 against r²SCAN": {"on_each_member's_sign": {"agree": 2, "disagree": 0}, "on_each_pair's_order": {"agree": 1, "disagree": 0}, "mean_difference": -0.07, "mean_absolute_difference_as_percent_of_the_mean_size": 0.0, "mean_absolute_difference_in_changes_between_members_as_percent_of_their_mean_size": 2.4}, "PBEsol against r²SCAN": {"on_each_member's_sign": {"agree": 2, "disagree": 0}, "on_each_pair's_order": {"agree": 1, "disagree": 0}, "mean_difference": 0.035, "mean_absolute_difference_as_percent_of_the_mean_size": 0.0, "mean_absolute_difference_in_changes_between_members_as_percent_of_their_mean_size": 5.4}}}, {"quantity": "shift from free XeF2's F bonded to Xe, in eV", "methods_and_checks": ["Plane-wave PAW DFT in VASP 6.6.1, as the difference of total energies with and without a core hole, corrected on a surface for the hole's periodic images. Each functional takes the same structure, which r²SCAN+rVV10 in our DFT code relaxed, mostly from a learned potential's proposal. Each element's binding energies are tied to one measured line, so the functionals' agreement on their size shows little, and it's their changes between members that test them. The runs have a frozen core, and on our test molecules r²SCAN's 2p shifts of Al, Si, P and S were on average 6 to 7% larger than all-electron PySCF's, by up to 0.6 eV, and some metals' were off by as large a share or more. A small shift whose initial- and final-state parts nearly cancel can be off by a larger one. A member with unlike atoms of an element gives the sort that its note names. Unless the quantity names an element, that atom can be of another element from one member to the next, as the one that binds comes first. Outside metals each face has its own zero, its vacuum level, so a change of binding energy between faces includes that of their potentials, and spectra wouldn't show it as it stands. Members can differ in their site and coverage, and their own records have the known errors."], "members": [{"member": "bare monoclinic ZrO₂(-111)", "note": "1s of F, bonded to 2 Zr of the surface; counted from free XeF2's F bonded to Xe; its sort is unchecked against measurements", "r²SCAN": -1.45, "HSE06": -1.37, "PBEsol": -1.57}, {"member": "hydroxylated monoclinic ZrO₂(-111), with 4.5 bridging OH per nm²", "note": "1s of F, bonded to Zr of the surface; counted from free XeF2's F bonded to Xe; its sort is unchecked against measurements", "r²SCAN": -3.11, "HSE06": -3.06, "PBEsol": -3.15}], "agreement": {"margin": 0.1, "all methods": {"on_each_member's_sign": {"agree": 2, "disagree": 0}, "on_each_pair's_order": {"agree": 1, "disagree": 0}}, "HSE06 against r²SCAN": {"on_each_member's_sign": {"agree": 2, "disagree": 0}, "on_each_pair's_order": {"agree": 1, "disagree": 0}, "mean_difference": 0.065, "mean_absolute_difference_as_percent_of_the_mean_size": 2.9, "mean_absolute_difference_in_changes_between_members_as_percent_of_their_mean_size": 1.8}, "PBEsol against r²SCAN": {"on_each_member's_sign": {"agree": 2, "disagree": 0}, "on_each_pair's_order": {"agree": 1, "disagree": 0}, "mean_difference": -0.08, "mean_absolute_difference_as_percent_of_the_mean_size": 3.5, "mean_absolute_difference_in_changes_between_members_as_percent_of_their_mean_size": 4.8}}}, {"quantity": "shift from the substrate's own line, of a surface atom that the species has changed, in eV", "methods_and_checks": ["Plane-wave PAW DFT in VASP 6.6.1, as the difference of total energies with and without a core hole, corrected on a surface for the hole's periodic images. Each functional takes the same structure, which r²SCAN+rVV10 in our DFT code relaxed, mostly from a learned potential's proposal. Each element's binding energies are tied to one measured line, so the functionals' agreement on their size shows little, and it's their changes between members that test them. The runs have a frozen core, and on our test molecules r²SCAN's 2p shifts of Al, Si, P and S were on average 6 to 7% larger than all-electron PySCF's, by up to 0.6 eV, and some metals' were off by as large a share or more. A small shift whose initial- and final-state parts nearly cancel can be off by a larger one. A member with unlike atoms of an element gives the sort that its note names. Unless the quantity names an element, that atom can be of another element from one member to the next, as the one that binds comes first. Outside metals each face has its own zero, its vacuum level, so a change of binding energy between faces includes that of their potentials, and spectra wouldn't show it as it stands. Members can differ in their site and coverage, and their own records have the known errors."], "members": [{"member": "bare monoclinic ZrO₂(-111)", "note": "3d5/2 of surface Zr bonded to 6 O, and to 2 F of the species; its sort is unchecked against measurements", "r²SCAN": 0.09, "HSE06": 0.11, "PBEsol": 0.08}, {"member": "hydroxylated monoclinic ZrO₂(-111), with 4.5 bridging OH per nm²", "note": "3d5/2 of surface Zr bonded to 7 O, and to F of the species; its sort is unchecked against measurements", "r²SCAN": 0.33, "HSE06": 0.36, "PBEsol": 0.3}], "agreement": {"margin": 0.1, "all methods": {"on_each_member's_sign": {"agree": 1, "disagree": 0, "too_close_to_tell": 1}, "on_each_pair's_order": {"agree": 1, "disagree": 0}}, "HSE06 against r²SCAN": {"on_each_member's_sign": {"agree": 1, "disagree": 0, "too_close_to_tell": 1}, "on_each_pair's_order": {"agree": 1, "disagree": 0}, "mean_difference": 0.025, "mean_absolute_difference_as_percent_of_the_mean_size": 11.9, "mean_absolute_difference_in_changes_between_members_as_percent_of_their_mean_size": 4.2}, "PBEsol against r²SCAN": {"on_each_member's_sign": {"agree": 1, "disagree": 0, "too_close_to_tell": 1}, "on_each_pair's_order": {"agree": 1, "disagree": 0}, "mean_difference": -0.02, "mean_absolute_difference_as_percent_of_the_mean_size": 9.5, "mean_absolute_difference_in_changes_between_members_as_percent_of_their_mean_size": 8.3}}}]}